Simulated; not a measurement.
{"formula": "SrIrIn3", "space_group": "Pnma", "property": "Mössbauer parameters", "of": {"nucleus": "193Ir"}, "method": {"name": "r²SCAN", "program": "dft", "known_error": "These runs use's own PAW data, which differ from the ground state's."}, "notes": ["Spin–orbit coupling is left out, which can move the gradients at and beside Ir and In. In our tests it moved some heavy elements' by next to nothing, and Bi's in Bi₂Se₃ by over half.", "Where the asymmetry is near 1, the signs and Vzz's axis say little."], "structure": {"cell": {"a": 9.166, "b": 4.513, "c": 11.943}, "sites": [["Sr", "4c", 0.195, 0.25, 0.0014], ["Ir", "4c", 0.1103, 0.25, 0.356], ["In", "4c", 0.0566, 0.25, 0.5818], ["In", "4c", 0.3572, 0.25, 0.7156], ["In", "4c", 0.3862, 0.25, 0.2856]], "relaxed_in": "r²SCAN", "starting_structure": "a calculated one from the Alexandria database"}, "values": {"sites": {"Ir": {"isomer_shift_mm_per_s": -0.31, "quadrupole_splitting_mm_per_s": 0.62, "Vzz_1e21_V_per_m2": 3.5, "asymmetry": 0.98}}}, "ground_state": {"method": "r²SCAN", "program": "dft", "energy_above_hull_meV_per_atom": 18, "magnetic_order": "none"}, "notes_on_the_results": {"notes": ["The parameters are for atoms at rest. Velocities are for the γ ray of 73 keV. The splitting has the sign of eQVzz, for the ground level's tabulated quadrupole moment Q of +751 mb (Stone, IAEA, INDC(NDS)-0833, 2021).", "At Ir, a coarser mesh of k-points changes the quadrupole splitting by 0.03 mm/s.", "At Ir the asymmetry is so near 1 that the quadrupole splitting and Vzz have no sign.", "By Löwdin's projections in the DFT code, Ir's d orbitals hold 8.22 electrons, and dxy + dx²−y² − (dxz + dyz)/2 − dz² is +0.04, with z along the axis of Vzz. These counts move charge from anions to cations, so they compare only between sites with like neighbours, and to about 0.03 electron. A positive imbalance makes Vzz more positive, but uneven p orbitals, which aren't counted, often outweigh it.", "The isomer shift is against Ir metal, from the density at the nucleus by a straight line that is fitted to the measured shifts of 7 sites. So few sites make the known error itself unsure, and five of them are complex ions, which we calculated in salts of our own choice."]}, "run_times": {"this_property": ["r²SCAN single point with electric field gradients (20 atoms, 400 k-points): 2.4 min on 4 vCPUs (Intel Xeon).", "r²SCAN single point with electric field gradients on a coarser k-mesh as a check (20 atoms, 192 k-points): 2.5 min on 4 vCPUs (Intel Xeon).", "r²SCAN single point (20 atoms, 192 k-points): 40 s on 16 vCPUs (Intel Xeon).", "Together these used 30 vCPU-minutes."]}}